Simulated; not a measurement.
{"formula": "Cr5SnSe8", "space_group": "Cm", "property": "magnetic moments under pressure", "method": {"name": "r²SCAN, from cells of slightly less and more volume with the shape and atoms relaxed, at 0 K", "program": "dft", "known_error": "In our tests of r²SCAN on three strongly magnetic metals, the net moment's fall with pressure was within 12% of the measured one in two of them, but three times too small in YFe₂, and in 29 crystals whose d ln m/d ln V was 1 or more, another meta-GGA found no magnetic order in half, and typically differed by a factor of two in the rest."}, "notes": ["r²SCAN can give V, Cr or Mn moments that are too large, or that the real metal lacks, and may then make it far too soft. In one test, on ten metals in which a third or more of the atoms were of those elements and had at least 1 μB, three bulk moduli were 24 to 43% below the measured ones, and the rest within 18%.", "The values leave out spin–orbit coupling.", "The remaining notes are on the crystal's structure and ground state.", "Without a U, r²SCAN can turn an insulating sulfide or selenide with moments into a metal, as r²SCAN did GaV₄S₈ in our tests, though most such metals had no gap in HSE06 either.", "r²SCAN can give a metal moments that are too large, or that the real one lacks, and can choose the wrong order.", "r²SCAN's large moments on Cr made several metals' volumes over 5% too large in our tests."], "caution": "Some of these results are doubtful; see the notes after them.", "structure": {"cell": {"a": 19.236, "b": 3.659, "c": 9.041, "beta": 104.85}, "sites": [["Cr", "2a", 0, 0, 0], ["Cr", "2a", 0.0482, 0, 0.3552], ["Cr", "2a", 0.34, 0, 0.0272], ["Cr", "2a", 0.639, 0, 0.6993], ["Cr", "2a", 0.6864, 0, 0.0591], ["Sn", "2a", 0.8901, 0, 0.4828], ["Se", "2a", 0.1068, 0, 0.8807], ["Se", "2a", 0.1685, 0, 0.5385], ["Se", "2a", 0.2598, 0, 0.2117], ["Se", "2a", 0.425, 0, 0.8504], ["Se", "2a", 0.5102, 0, 0.5246], ["Se", "2a", 0.5802, 0, 0.1856], ["Se", "2a", 0.7656, 0, 0.8765], ["Se", "2a", 0.9148, 0, 0.1857]], "relaxed_in": "r²SCAN", "starting_structure": "a calculated one from the Alexandria database"}, "values": {"log_moment_slope_with_log_volume": 0.27, "hydrostatic_bulk_modulus_GPa": 38.8}, "ground_state": {"method": "r²SCAN", "program": "dft", "energy_above_hull_meV_per_atom": 45, "magnetic_order": "ferromagnetic"}, "notes_on_the_results": {"notes": ["With 2% less and more volume (steps of 0.02 in ln V), and the shape and atoms relaxed, in the same magnetic order, the pressure changes by +0.83 and −0.72 GPa, which is a bulk modulus of 38.8 GPa. Each 1% of volume changes a by 0.27%, b by 0.19% and c by 0.58%, and the angles too.", "The integral of the spin density's size, which is 1.34 μB per atom, changes by −0.55% when squeezed and by +0.54% when stretched, so d ln m/d ln V is 0.27. The net moment doesn't change.", "Its elastic constants didn't settle whether the structure is mechanically stable, and these results are for it with its symmetry kept."]}, "run_times": {"this_property": ["r²SCAN relaxation in a fixed cell, 7 runs (14 atoms, 360 k-points, spin-polarised): from 2.3 min (3 steps) to 4.2 min (5 steps) on 16 vCPUs (AMD EPYC), summing to 22 min."]}}